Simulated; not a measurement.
{"property": "cleavage", "host": "FeAl", "host_structure": "B2", "plane": "(2 1 1)", "series": ["The cleavage of B2 FeAl", "The cleavage of B2 crystals on (2 1 1)"], "definition": "The work of separation is the energy to part the crystal at a cut, per unit area, and so is the sum of the two new faces' energies. The rigid one moves the two sides apart with no atom relaxed, and the traction is its slope with the opening. The rigid values are those of the cut that is given, which of those that were tried is the weakest rigidly, without spin. The relaxed ones are those of the slab's own cut, which relaxes lower, and to which any reconstruction, or start that names no cut, belongs. The lowest work also counts any wider cell that was searched. Griffith's toughness is the stress intensity at which a sharp mode-I crack on this plane releases the lowest work, by anisotropic elasticity in plane strain. It is given as a range over the directions of the crack's front. It leaves out lattice trapping and plastic flow, so a ductile metal's real toughness is far higher. The z axis is the plane's normal, so a slab's upper face is (2 1 1).", "method": "r²SCAN in VASP 6.6.1 (a patched build), on 28 atoms that are 16.2 Å thick, in a cell of 4.02 × 4.92 Å, with about 12.5 Å of vacuum once they're apart. The learned potential PET-MAD ranked 2 cuts of the plane's own cell, and searched the lowest for other forms, in 90 relaxations from shakes and bursts of heat. It searched 3 doubled cells likewise, for reconstructions and stepped cuts, in 1214 more. r²SCAN then relaxed the starts that are listed, and every value and structure here is DFT's. No atom was added or removed, and a reconstruction of a longer period would be missed. Proposed forms in which a layer peels off were left out, since in a metastable crystal they begin another phase. So were clean faces on which the search's heat or hard shakes had put an atom on another element's site, or sunk one metal below another, which takes diffusion. The slab's middle, with 6 of its atoms, was held as in the crystal. The rest was relaxed on 36 k-points, and the energy is on 100 k-points, with Methfessel–Paxton smearing of 0.2 eV and, where its faces differ, a dipole correction. A relaxation had that only if the slab has a gap and its two vacuum levels differ by over 1 eV. The closed cell has the same points in the plane, and its cut was opened by lengthening its third vector, with fewer points along that as it opens, which can move the curve's tail by up to 3% of the work. All values are from plane waves to 600 eV and the PAW datasets Fe_sv_GW and Al. Stresses were corrected for the basis's Pulay stress. The clean cells were run without spin. PBEsol, RPBE and r²SCAN+rVV10 repeated the key energies, and the traction at r²SCAN's peak, as single points on its structures, strained to their own lattices, but for r²SCAN+rVV10, which is on r²SCAN's. The other functionals had the starting moments of r²SCAN's magnetic states, and tried no others. Bader's charges are from critic2. Neighbours are listed out to 3.00 Å, or to 1.22 times the nearest one's distance if that is more, and gaps are those on the k-mesh. There is no spin–orbit coupling, zero-point motion or temperature.", "known_errors": "The main method missed its check against published measurements, most of them taken from abstracts or at second hand: Griffith's toughness was off by 64% (1.3 MPa√m) at the median of 12 measured planes of metallic crystals, and too low in 9, as plastic flow adds to the real one, and the order was right in 60% of the pairs whose measurements differ by over 30%. The plane of lowest toughness was one that is seen to cleave most readily in 36 of 47 crystals. In a sample of planes, a finer k-mesh or a thicker slab moved the work by under 1%, but by 3% where a face reconstructs deeply. Single points in a second code, our DFT code, on the same structures gave most works within 2%, and all within about 4%. With dispersion a slab still attracts its images: twice the vacuum raised such functionals' works by up to 0.013 J/m², which is 3% of a layered crystal's. A harder search of the wider cells was then added wherever a wider form competes, except in metallic elements, but such a plane may have a still lower one. The traction is that of the cut of the lowest rigid work, and on the learned potential another cut's peak is over 10% lower in 4% of planes.", "doubts": ["r²SCAN gives the unstrained FeAl moments of up to 0.84 μB, which lower it by 41 meV an atom. It isn't a ferromagnet, so that was taken as the functional's error, and its own atoms were given no moments."], "rigid_work_of_separation_J_per_m2": {"r2SCAN": 6.15, "PBEsol": 6.21, "RPBE": 5.14, "r2SCAN+rVV10": 6.68}, "relaxed_work_of_separation_J_per_m2": {"r2SCAN": 5.26, "PBEsol": 5.35, "RPBE": 4.48, "r2SCAN+rVV10": 5.77}, "agreement_on_the_lowest_work": "The methods span 1.29 J/m², or 25% of their mean size.", "peak_traction_GPa": {"r2SCAN": 38.5, "PBEsol": 37.2, "RPBE": 32.0, "r2SCAN+rVV10": 39.6}, "agreement_on_the_traction": "The methods span 7.6 GPa, or 21% of their mean size.", "opening_at_the_peak_r2SCAN_ang": 0.6, "Griffith_toughness_r2SCAN_MPa_sqrt_m": [1.28, 1.33], "stiffness_along_the_normal_r2SCAN_GPa": 387, "cut": {"bonds_broken_in_the_cell": "8 Fe–Al of 2.46 Å, 4 Fe–Fe of 2.84 Å, 4 Al–Al of 2.84 Å", "outermost_atoms": "1 Fe + 1 Al on both faces", "gap_between_its_atomic_planes_ang": 1.16, "bonds_broken_per_nm2": 81.0, "rigid_work_per_broken_bond_r2SCAN_eV": 0.47}, "perfect_crystal_r2SCAN": {"space_group": "Pm-3m (221)", "conventional_cell_to_which_the_indices_refer": {"a_ang": 2.84}, "atoms": [{"element": "Fe", "neighbours_ang": "8 Al at 2.459, 6 Fe at 2.840", "bader_charge_e": -1.94}, {"element": "Al", "neighbours_ang": "8 Fe at 2.459, 6 Al at 2.840", "bader_charge_e": 1.94}]}, "rigid_opening_r2SCAN": {"columns": ["opening_ang", "energy_J_per_m2", "traction_GPa"], "rows": ["0 | 0.0 | 0.1", "0.15 | 0.164 | 20.1", "0.3 | 0.56 | 31.3", "0.45 | 1.08 | 36.9", "0.6 | 1.649 | 38.5", "0.8 | 2.407 | 36.8", "1.05 | 3.269 | 31.8", "1.4 | 4.235 | 23.2", "1.9 | 5.14 | 13.5", "2.6 | 5.76 | 5.29", "3.6 | 6.057 | 1.29", "apart | 6.153 | –"]}, "starts_on_the_coarser_mesh_r2SCAN": [{"start": "the rigid cut", "work_J_per_m2": 5.27}, {"start": "the rigid cut", "cut": {"bonds_broken_in_the_cell": "8 Fe–Al of 2.46 Å, 4 Fe–Fe of 2.84 Å, 4 Al–Al of 2.84 Å", "outermost_atoms": "1 Fe + 1 Al on both faces", "gap_between_its_atomic_planes_ang": 1.16}, "work_J_per_m2": 5.57}, {"start": "a shake of the best", "work_J_per_m2": 5.26, "ended": "as the one given"}], "relaxed_slab_r2SCAN": {"its_own_cut": {"bonds_broken_in_the_cell": "10 Fe–Al of 2.46 Å, 4 Fe–Fe of 2.84 Å, 4 Al–Al of 2.84 Å", "outermost_atoms": "1 Al on the upper face and 1 Fe on the lower", "shape": "it shares one atomic plane's atoms between the sides"}, "work_function_eV": {"upper_face": 3.91, "lower_face": 4.39}, "outermost_atoms_of_the_upper_face": [{"element": "Al", "depth_ang": 0.0, "moved_outwards_ang": -0.05, "moved_sideways_ang": 0.54, "neighbours_ang": "1 Fe at 2.320, 1 Fe at 2.346, 1 Fe at 2.466, 1 Al at 2.641", "bader_charge_e": 1.17}, {"element": "Al", "depth_ang": 1.0, "moved_outwards_ang": 0.1, "moved_sideways_ang": 0.23, "neighbours_ang": "2 Fe at 2.456, 1 Fe at 2.485, 1 Fe at 2.548, 1 Fe at 2.623, 1 Al at 2.700, 1 Al at 2.786", "bader_charge_e": 1.4}, {"element": "Fe", "depth_ang": 1.19, "moved_outwards_ang": -0.08, "moved_sideways_ang": 0.29, "neighbours_ang": "1 Al at 2.320, 1 Al at 2.346, 1 Fe at 2.393, 1 Al at 2.408, 1 Al at 2.459, 1 Al at 2.485, 1 Al at 2.501, 1 Al at 2.678, 1 Fe at 2.738, 1 Fe at 2.909", "bader_charge_e": -2.45}, {"element": "Fe", "depth_ang": 2.14, "moved_outwards_ang": 0.13, "moved_sideways_ang": 0.14, "neighbours_ang": "1 Fe at 2.393, 1 Al at 2.447, 1 Al at 2.466, 1 Al at 2.493, 1 Al at 2.511, 2 Al at 2.553, 1 Al at 2.597, 1 Al at 2.623, 1 Fe at 2.738, 1 Fe at 2.888, 1 Fe at 2.903, 1 Fe at 2.998", "bader_charge_e": -1.5}, {"element": "Al", "depth_ang": 2.33, "moved_outwards_ang": -0.07, "moved_sideways_ang": 0.11, "neighbours_ang": "1 Fe at 2.362, 1 Fe at 2.406, 2 Fe at 2.443, 2 Fe at 2.497, 1 Al at 2.641, 1 Fe at 2.678, 1 Al at 2.700, 1 Al at 2.721, 1 Al at 2.786, 1 Al at 2.854, 1 Al at 2.960", "bader_charge_e": 1.84}], "outermost_atoms_of_the_lower_face": [{"element": "Fe", "depth_ang": 0.0, "moved_outwards_ang": -0.46, "moved_sideways_ang": 2.35, "neighbours_ang": "1 Fe at 2.055, 2 Fe at 2.208, 1 Al at 2.465, 2 Al at 2.803", "bader_charge_e": -0.46}, {"element": "Al", "depth_ang": 0.56, "moved_outwards_ang": 0.14, "moved_sideways_ang": 0.13, "neighbours_ang": "1 Fe at 2.444, 2 Fe at 2.482, 2 Fe at 2.585, 2 Al at 2.797, 2 Fe at 2.803", "bader_charge_e": 1.5}, {"element": "Fe", "depth_ang": 0.72, "moved_outwards_ang": -0.02, "moved_sideways_ang": 0.15, "neighbours_ang": "2 Fe at 2.208, 2 Al at 2.448, 1 Al at 2.486, 2 Al at 2.536, 2 Fe at 2.723, 1 Fe at 2.885", "bader_charge_e": -1.3}, {"element": "Fe", "depth_ang": 1.85, "moved_outwards_ang": 0.01, "moved_sideways_ang": 0.04, "neighbours_ang": "1 Fe at 2.055, 1 Al at 2.426, 3 Al at 2.493, 1 Al at 2.510, 2 Al at 2.585, 2 Fe at 2.723, 3 Fe at 2.814", "bader_charge_e": -1.4}, {"element": "Al", "depth_ang": 1.87, "moved_outwards_ang": -0.01, "moved_sideways_ang": 0.07, "neighbours_ang": "2 Fe at 2.414, 1 Fe at 2.426, 2 Fe at 2.466, 1 Fe at 2.493, 2 Fe at 2.536, 2 Al at 2.797, 1 Al at 2.814, 2 Al at 2.890", "bader_charge_e": 1.93}], "structure": {"cell_ang": [[4.016, 0.0, 0.0], [0.0, 4.919, 0.0], [0.0, 0.0, 28.7]], "atoms_ang": ["Fe 2.008 -3.994 6.707", "Al 0.000 -0.950 7.266", "Fe 4.017 -3.430 7.431", "Al 2.008 -2.389 8.577", "Fe 6.025 -4.882 8.560", "Al 4.016 -4.072 9.796", "Fe 8.033 -6.516 9.658", "Al 6.024 -5.745 10.917", "Fe 10.041 -8.198 10.877", "Al 8.033 -7.373 12.024", "Fe 12.049 -9.839 12.067", "Al 10.041 -9.018 13.206", "Fe 14.057 -11.477 13.206", "Al 12.049 -10.658 14.366", "Fe 16.065 -13.117 14.366", "Al 14.057 -12.297 15.525", "Fe 18.073 -14.757 15.525", "Al 16.060 -13.942 16.697", "Fe 20.081 -16.388 16.663", "Al 18.074 -15.595 17.863", "Fe 22.081 -18.049 17.826", "Al 20.045 -17.214 18.911", "Fe 24.112 -19.687 19.037", "Al 22.130 -18.953 20.092", "Fe 26.040 -21.435 20.290", "Al 24.080 -20.265 21.421", "Fe 28.268 -22.711 21.240", "Al 26.276 -22.644 22.426"]}}, "run_times": ["r²SCAN relaxation of the crystal, in VASP (2 atoms): 141 s on 16 vCPUs (AMD EPYC).", "a search of cuts and their faces on the learned potential PET-MAD, 2 runs (28 atoms): 311 to 319 s each on 16 vCPUs (AMD EPYC).", "r²SCAN relaxation of a slab, in VASP, 2 runs (28 atoms): 5,020 to 17,789 s each on 32 vCPUs (AMD EPYC, Intel Xeon).", "r²SCAN relaxation of a slab, from a shake, in VASP (28 atoms): 5,134 s on 32 vCPUs (AMD EPYC).", "r²SCAN single point of a slab, in VASP, 4 runs (28 atoms): 499 to 6,574 s each on 32 vCPUs (AMD EPYC, Intel Xeon).", "r²SCAN single point of the closed cell, in VASP (28 atoms): 1,145 s on 32 vCPUs (AMD EPYC).", "r²SCAN single point of a partly opened cut, in VASP, 10 runs (28 atoms): 1,546 to 2,767 s each on 32 vCPUs (AMD EPYC, Intel Xeon).", "PBEsol relaxation of the crystal, in VASP (2 atoms): 16 s on 16 vCPUs (Intel Xeon).", "PBEsol single point of the closed cell, in VASP (28 atoms): 667 s on 32 vCPUs (AMD EPYC).", "PBEsol single point of a slab, in VASP, 2 runs (28 atoms): 1,007 to 1,267 s each on 32 vCPUs (AMD EPYC).", "PBEsol single point of a partly opened cut, in VASP (28 atoms): 1,067 s on 32 vCPUs (AMD EPYC).", "RPBE relaxation of the crystal, in VASP (2 atoms): 35 s on 16 vCPUs (AMD EPYC).", "RPBE single point of the closed cell, in VASP (28 atoms): 712 s on 32 vCPUs (AMD EPYC).", "RPBE single point of a slab, in VASP, 2 runs (28 atoms): 722 to 1,470 s each on 32 vCPUs (AMD EPYC, Intel Xeon).", "RPBE single point of a partly opened cut, in VASP (28 atoms): 1,088 s on 32 vCPUs (AMD EPYC).", "r²SCAN+rVV10 single point of the closed cell, in VASP (28 atoms): 1,023 s on 32 vCPUs (AMD EPYC).", "r²SCAN+rVV10 single point of a slab, in VASP, 2 runs (28 atoms): 1,364 to 2,856 s each on 32 vCPUs (AMD EPYC, Intel Xeon).", "r²SCAN+rVV10 single point of a partly opened cut, in VASP (28 atoms): 2,359 s on 32 vCPUs (AMD EPYC).", "a search of faces in a wider cell on the learned potential PET-MAD, 9 runs (56 atoms): 406 to 2,270 s each on 16 vCPUs (AMD EPYC, Intel Xeon).", "r²SCAN phonons and stiffness of the unstrained crystal, in VASP (32 atoms): 2,928 s on 32 vCPUs (AMD EPYC)."]}